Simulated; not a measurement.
{"formula": "Sr2NiIrO6", "space_group": "P2_1/c", "property": "relaxed structure and formation energy", "method": {"name": "r²SCAN+U (U = 2.4 eV on Ni)", "program": "dft", "known_error": "On oxides and halides with a U in our tests, it missed measured formation enthalpies by 0.03 eV per atom and volumes by 1% on average. Its competing phases and elements may have used one too. Put on one zero, their energies agreed within 0.13 meV per atom in nine of ten, but about one magnetic run in fifty ended in another state."}, "notes": ["A learned potential took the relaxation's first steps, and DFT finished it. No distortion of lower symmetry was looked for, except any that an order of spins or orbitals brings, so the crystal may be unstable against one.", "The values with spin–orbit coupling rest on a further run, with no atom moved and the spins started along c. All the others leave it out.", "The hull is built from a list of measured and predicted phases of these elements, in the same method. Most of those were relaxed by a learned potential and then loosely by DFT, which in a few left the potential's cell as it was.", "The energies of the metals with a U, and of O₂, F₂ and Cl₂, each have a shift that is fitted to measured formation enthalpies.", "A label such as O1 counts that element's sites, in the structure's order.", "The formation energy is relative to fcc Sr (ferromagnetic in r²SCAN, unlike the real metal; the moments lower that metal by about 8 meV per Sr atom), Ni's fitted energy, fcc Ir and O₂'s fitted energy.", "Its gap is called direct or indirect in the zone of the magnetic cell, which is twice as large as the crystal's primitive cell and folds its bands.", "With spin–orbit coupling a gap in r²SCAN+U is usually too narrow, so it needn't be nearer the real one than the gap without.", "The magnetic orders were compared without spin–orbit coupling, which is strong on Ir, and can change which is lowest.", "r²SCAN+U can choose the wrong magnetic order, or give one to a crystal that really has none."], "caution": "Some of these results are doubtful; see the notes after them.", "values": {"formation_energy_eV_per_atom": -2.014, "energy_above_hull_meV_per_atom": 0, "band_gap_eV": 0.87, "gap_is_direct": true, "least_direct_gap_eV": 0.87, "density_g_per_cm3": 7.12, "volume_Å3_per_atom": 12.18, "magnetic_order": "antiferromagnetic", "kind_of_order_is_decided_in_this_method": true, "net_moment_μB_per_formula_unit": 0.0, "formation_energy_with_spin_orbit_eV_per_atom": -2.022, "band_gap_with_spin_orbit_eV": 0.69, "dimensions_of_bonding": 3, "is_polar": false, "nearest_neighbours_Å": {"Ir–O": 1.93, "Ni–O": 2.04, "Sr–O": 2.53}, "neighbours": {"Sr": "12 O at 2.53 to 3.14 Å [distorted SrO₁₂ cuboctahedron]", "Ni": "6 O (2 at 2.04 and 4 at 2.05 Å) [NiO₆ octahedron]", "Ir": "6 O at 1.93 Å [IrO₆ octahedron]", "O1": "1 Ir at 1.93 Å, 1 Ni at 2.04 Å (Ir–O–Ni 164°) and 4 Sr at 2.53 to 3.05 Å", "O2": "1 Ir at 1.93 Å, 1 Ni at 2.05 Å (Ir–O–Ni 164°) and 4 Sr (3 at 2.54 to 2.77 and 1 at 3.13 Å)", "O3": "1 Ir at 1.93 Å, 1 Ni at 2.05 Å (Ir–O–Ni 163°) and 4 Sr (3 at 2.54 to 2.75 and 1 at 3.14 Å)"}, "shortest_distances_of_other_pairs_Å": {"Sr–Ni": 3.31, "Sr–Ir": 3.32, "Sr–Sr": 3.91, "Ni–Ir": 3.93}, "lowest_mixture_of_other_formulas": [{"formula": "Sr7Ir4O19", "space_group": "C2/m", "share_of_atoms": 0.6, "formation_energy_eV_per_atom": -2.081, "structure_is_by_analogy": true}, {"formula": "NiO", "space_group": "Fm-3m", "share_of_atoms": 0.2, "formation_energy_eV_per_atom": -1.234, "structure_is_from": "the Materials Project"}, {"formula": "Sr3IrO6", "space_group": "P1", "share_of_atoms": 0.2, "formation_energy_eV_per_atom": -2.394, "structure_is_by_analogy": true}], "energy_above_that_mixture_meV_per_atom": -39}, "structure": {"cell": {"a": 5.58, "b": 5.548, "c": 9.641, "beta": 125.27}, "sites": [["Sr", "4e", 0.2525, 0.019, 0.7497], ["Ni", "2a", 0, 0, 0], ["Ir", "2d", 0.5, 0, 0.5], ["O", "4e", 0.2084, 0.0036, 0.2575], ["O", "4e", 0.2591, 0.7177, 0.0263], ["O", "4e", 0.3098, 0.2307, 0.0257]], "relaxed_in": "r²SCAN+U (U = 2.4 eV on Ni)", "before_relaxation": {"source": "a calculated one from the Alexandria database", "space_group": "P2_1/c", "cell": {"a": 5.643, "b": 5.624, "c": 9.75, "beta": 125.32}, "sites": [["Sr", "4e", 0.2534, 0.0241, 0.7496], ["Ni", "2a", 0, 0, 0], ["Ir", "2d", 0.5, 0, 0.5], ["O", "4e", 0.2009, 0.0065, 0.2575], ["O", "4e", 0.2599, 0.7153, 0.0294], ["O", "4e", 0.3159, 0.2288, 0.0295]]}}, "notes_on_the_results": {"notes": ["Through its 12 O, Sr shares faces with 6 Sr, 4 Ni and 4 Ir, and corners with 12 Sr. Through its 6 O, Ni shares faces with 8 Sr, and corners with 6 Ir. Through its 6 O, Ir shares faces with 8 Sr, and corners with 6 Ni.", "Another structure of this formula, one from the Materials Project in space group I4/m, lies 2 meV per atom above the crystal, which counts as a tie, and has nearly the same volume.", "In its magnetic order, a distortion shifts atoms by up to 0.02 Å, which is averaged out in the structure that is given.", "Occupations of the d shells' natural orbitals, out of 1 for each spin, with U = 2.4 eV on Ni: Ni, majority 1.00 × 3, 0.99, 0.98 and minority 0.99 × 3, 0.14 × 2.", "Its band edges weren't searched for again with spin–orbit coupling, so its gap with that may be too wide.", "The crystal has moments on Ir, which has no U, and in our tests on such compounds the gap in r²SCAN+U was typically a third of HSE06's."]}, "run_times": {"relaxation_and_ground_state": ["The learned potential PET-OMat, first guess at the structure, which DFT may not use (20 atoms): 7 s on 4 vCPUs (Intel Xeon).", "r²SCAN+U single point, 2 runs (20 atoms): 15 s (72 k-points, light settings) and 23 s (36 k-points, spin-polarised) on 4 vCPUs (AMD EPYC).", "r²SCAN+U single point, 29 runs (spin-polarised): from 13 s (20 atoms, 72 k-points, light settings) to 3.3 min (40 atoms, 96 k-points) on 16 vCPUs (AMD EPYC), summing to 21 min.", "r²SCAN+U relaxation, 4 runs (spin-polarised): from 26 s (20 atoms, 72 k-points, 5 steps) to 82 s (40 atoms, 48 k-points, 6 steps) on 16 vCPUs (AMD EPYC), summing to 4.3 min.", "r²SCAN+U single point with band energies, 4 runs (40 atoms, spin-polarised): from 70 s (36 k-points, bands at 13 k-points) to 4.1 min (96 k-points, bands at 100 k-points) on 16 vCPUs (AMD EPYC), summing to 11 min.", "r²SCAN+U+SOC single point with band energies (40 atoms, 36 k-points, bands at 13 k-points): 13 min on 16 vCPUs (AMD EPYC).", "Together these used 13 vCPU-hours."]}}